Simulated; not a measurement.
{"formula": "K6AmO6", "space_group": "R-3", "property": "Bader charges", "method": {"name": "r²SCAN, with Bader's analysis of the density", "program": "our DFT code", "known_error": "In our tests on over 100 crystals, our DFT code's and VASP's mean charges of an element differed by 0.01 e in the median, and by about 0.3 e at most, in perchlorates, where our DFT code's match a calculation with all the electrons."}, "notes": ["A Bader charge is not an oxidation state: in a salt it's usually smaller, and in an alloy it also counts how the atoms share the space.", "Our own script averages the atoms' charges, and gives any maximum of the density on a bond between two like atoms of a non-metal or metalloid to those atoms.", "The values leave out spin–orbit coupling.", "The remaining notes are on the crystal's structure and ground state.", "Nearly all the compounds of Am from which the hull is built are copies of like elements' compounds, so a missing competing phase is likelier than usual.", "A partly filled 5f shell has several states in r²SCAN, and a calculation can end in one that is up to 0.1 eV per atom above the lowest, with another gap and another ranking of the magnetic orders. In our tests against measurement, r²SCAN bound trivalent americium too weakly, by about 0.8 eV for each Am atom, and tetravalent by 0.4. So it can make americium divalent where it really isn't.", "r²SCAN puts the filled 5f levels of americium too high and the empty ones too low, so the real gap may be much wider than r²SCAN's, as it was by 1.5 to 2 eV in our tests of three dioxides.", "r²SCAN can choose the wrong magnetic order, or give one to a crystal that really has none."], "caution": "The crystal's structure or ground state is in some doubt; see the notes after the results.", "values": {"mean_charges_e": {"K": 0.81, "Am": 2.46, "O": -1.22}, "mean_basin_volumes_Å3": {"K": 19.9, "Am": 14.2, "O": 17.3}}, "structure": {"cell": {"a": 10.17, "c": 8.129}, "sites": [["K", "18f", 0.0478, 0.2602, 0.6622], ["Am", "3a", 0, 0, 0], ["O", "18f", 0.0368, 0.1845, 0.1499]], "relaxed_in": "r²SCAN", "starting_structure": "a guess, made by putting other elements into another crystal's structure, with its cell estimated from like compounds, by learned potentials and a fit to DFT's volumes"}, "ground_state": {"method": "r²SCAN", "program": "our DFT code", "energy_above_hull_meV_per_atom": 0, "magnetic_order": "ferromagnetic", "kind_of_order_is_decided_in_this_method": false}, "notes_on_the_results": {"notes": ["The basins leave out 2% of the cell, where the density is under 0.001 electrons per bohr³.", "The remaining notes are on the crystal's structure and ground state.", "The crystal's relaxation moved far from the starting structure.", "The ground state's moments on americium are the spins alone, without the orbital moments that spin–orbit coupling brings. The real moments on americium, and their order, may be quite different, or they may vanish.", "The magnetic order is undecided, since the lowest states are too close to rank with confidence.", "A distortion to a lower symmetry shifts atoms by up to 0.02 Å, which is averaged out in the structure that is given."]}, "run_times": {"this_property": ["Our DFT code, r²SCAN single point with Bader charges (13 atoms, 180 k-points, spin-polarised): 91 s on 16 vCPUs (Intel Xeon)."]}}